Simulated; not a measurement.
{"formula": "Ag2CuPS4", "space_group": "I-4", "property": "vacancy", "of": {"defect": "P vacancy", "charge": 0}, "method": {"name": "r²SCAN supercell, relaxed in a fixed cell", "program": "dft", "known_error": "In 25 pure metals the vacancy's energy was 0.3 eV from the measured one on average and up to 1.1 eV off, and five vacancies other than O's in compounds with a gap were 0.2 to 1.1 eV too low; no alloy or metallic compound was checked, and of magnetic compounds only two oxides, whose O vacancies were 0.3 and 0.9 eV too high."}, "notes": ["It is in a supercell of 64 atoms that repeats every 11.3 Å.", "In the compound the chemical potential of P is at most its element's, and wherever it is lower, the vacancy costs less by as much.", "Only the neutral defect was calculated, though in a crystal with a gap a charged one may cost less.", "The remaining notes are on the crystal's structure and ground state.", "r²SCAN puts Cu's and Ag's filled d levels too high, so such a compound's gap is typically 0.6 to 1.1 eV too narrow, and can close."], "structure": {"cell": {"a": 5.645, "c": 10.004}, "sites": [["Ag", "2a", 0, 0, 0], ["Ag", "2c", 0, 0.5, 0.25], ["Cu", "2b", 0, 0, 0.5], ["P", "2d", 0, 0.5, 0.75], ["S", "8g", 0.1927, 0.27, 0.6307]], "relaxed_in": "r²SCAN", "starting_structure": "a calculated one from the Alexandria database"}, "values": {"formation_energy_with_its_atom_put_in_its_element_eV": 3.3, "the_same_with_no_atom_moved_eV": 5.34, "element_as": "black P (space group Cmce; measured enthalpies usually start from red P or else from white P, which lies higher)", "change_of_net_moment_muB": 1.0}, "ground_state": {"method": "r²SCAN", "program": "dft", "energy_above_hull_meV_per_atom": 7, "magnetic_order": "none"}, "notes_on_the_results": {"notes": ["Relaxing moves the nearest atoms: 4 S by between 1.33 Å inwards and 0.22 Å outwards. The distances that shorten by 0.4 Å or more, to under 3.6 Å, are 2 S–S from 3.38 to 2.10 Å, 2 Ag–Cu from 3.77 to 2.93 Å, 1 Ag–Ag from 3.77 to 3.15 Å, 4 Ag–Ag from 3.77 to 3.30 Å, 1 Ag–Cu from 3.99 to 3.42 Å, 1 Ag–S from 4.17 to 3.12 Å and 5 more, which may include new bonds. Further out, 1 Ag and 1 Cu move by 0.6 to 0.7 Å.", "The crystal's gap in r²SCAN is 1.51 eV, and the vacancy leaves 1.0 empty states in it, about 0.6 eV above the valence band. Its filled levels lie up to about 0.1 eV above the valence band.", "A learned potential (PET-OMat) gave DFT its first guess. It also pushed the atoms around this vacancy to look for other minima, and the lowest that it reached in that way led DFT to the form that counts. Such a search can miss a still lower one. Five further starting structures for DFT had a new bond or two between the vacancy's anions, or one anion moved into the empty site. Those gave no clearly lower form. Also relaxed: the same site from a starting structure with bonded anions, 0.39 eV higher (its largest move is S's 0.87 Å and its shortest new contact is S–S at 2.05 Å); the same site from a starting structure with bonded anions, 0.44 eV higher (its largest move is S's 1.13 Å and its shortest new contact is S–S at 2.09 Å); the same site from its first guess, 0.61 eV higher (its largest move is S's 0.69 Å, its shortest new contact is S–S at 2.14 Å and its highest filled level lies about 0.3 eV above the valence band)."]}, "run_times": {"this_property": ["The learned potential PET-OMat, relaxations of a supercell with a vacancy (63 atoms, 1 defect position): 91 s on 16 vCPUs (AMD EPYC).", "r²SCAN relaxation in a fixed cell, 16 runs (9 k-points): from 31 s (63 atoms, 6 steps) to 3.8 min (63 atoms, 10 steps) on 16 vCPUs, summing to 31 min.", "r²SCAN single point, 18 runs (63 atoms, spin-polarised): from 31 s to 1.9 min (both of those: 9 k-points) on 16 vCPUs, summing to 22 min.", "r²SCAN single point, 2 runs (8 atoms): 16 s (72 k-points) and 20 s (128 k-points) on 4 vCPUs (Intel Xeon).", "Together these used 14 vCPU-hours.", "Its runs, timed or not, include those on the perfect crystal, but not any shared ones behind its element's energy."]}}